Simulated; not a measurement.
{"formula": "FeIn2Se4", "space_group": "I-4", "property": "effective masses", "method": {"name": "r²SCAN+rVV10 without spin–orbit coupling or phonons, as the bare bands' conductivity masses, averaged over each edge's carriers at 300 K", "program": "The DFT code and BoltzTraP2 26.3.1", "known_error": "We have no test on magnets or on bands as narrow as its holes', whose masses depend strongly on the functional, and whose real carriers often hop as small polarons."}, "notes": ["A carrier's mass is the harmonic mean over directions.", "The distance to the next band is the least at one k-point, among the states within 0.1 eV of the edge.", "The masses are averaged over magnetic domains.", "Spin–orbit coupling on its heavy atoms can change the masses markedly.", "The moments are held in their order, which a real crystal may have lost at 300 K. Another order, even of nearly the same energy, can halve or double a heavy mass.", "The remaining notes are on the crystal's structure and ground state.", "Without a U, the gap in r²SCAN+rVV10 of a compound with moments on an open d shell can be several times too narrow.", "r²SCAN+rVV10 can choose the wrong magnetic order, or give one to a crystal that really has none."], "caution": "Some of these results are doubtful; see the notes after them.", "structure": {"cell": {"a": 5.754, "c": 11.403}, "sites": [["Fe", "2a", 0, 0, 0], ["In", "2b", 0, 0, 0.5], ["In", "2c", 0, 0.5, 0.25], ["Se", "8g", 0.2161, 0.2607, 0.8695]], "relaxed_in": "r²SCAN+rVV10", "starting_structure": "a calculated one from the Open Quantum Materials Database"}, "values": {"electron_mass_mₑ": 2.4, "electron_masses_by_direction_mₑ": {"in the ab plane": 3.0, "along c": 1.7}, "electron_density_of_states_mass_mₑ": 2.8, "effective_density_of_conduction_states_at_300_K_per_cm3": 1.2e+20, "distance_to_the_next_conduction_band_of_its_spin_eV": 0.42, "hole_mass_mₑ": 5.0, "hole_masses_by_direction_mₑ": {"in the ab plane": 3.5, "along c": 31}, "hole_density_of_states_mass_mₑ": 5.8, "effective_density_of_valence_states_at_300_K_per_cm3": 3.5e+20, "distance_to_the_next_valence_band_of_its_spin_eV": 0.87}, "ground_state": {"method": "r²SCAN+rVV10", "program": "dft", "energy_above_hull_meV_per_atom": 23, "magnetic_order": "antiferromagnetic"}, "notes_on_the_results": {"notes": ["The gap of these bands, 0.54 eV, is well under HSE06's, 2.11, but HSE06 can overstate the gaps of such compounds, so either may be the nearer.", "The real crystal may be a metal, without these band edges.", "The magnetic cell is twice as large as the crystal's primitive cell. That folds the bands, so the next band can be the same one, brought from another wavevector.", "The remaining notes are on the crystal's structure and ground state.", "In its magnetic order, a distortion strains the crystal by up to 0.8% and shifts atoms by up to 0.02 Å, which is averaged out in the structure that is given."]}, "run_times": {"this_property": ["r²SCAN+rVV10 single point with band energies, 5 runs (14 atoms, 128 k-points, spin-polarised): from 70 s (bands at 250 k-points) to 5.7 min (bands at 320 k-points) on 16 vCPUs, summing to 12 min.", "BoltzTraP2, band interpolation and Boltzmann transport (14 atoms, 6 bands, 568 irreducible k-points): 6 s on 4 vCPUs (Intel Xeon).", "Together these used 3.3 vCPU-hours."]}}